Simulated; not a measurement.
{"formula": "Nb6SnBi", "space_group": "Pm-3", "property": "Mössbauer parameters", "of": {"nucleus": "119Sn"}, "method": {"name": "r²SCAN", "program": "dft", "known_error": "In our tests its isomer shifts missed 27 measured ones by 0.12 mm/s on average, and its splittings were typically a quarter off, and too large for tin(II)."}, "notes": ["The parameters are for atoms at rest. Velocities are for the γ ray of 23.87 keV.", "The isomer shift is against CaSnO₃ or SnO₂, from the density at the nucleus by a straight line that is fitted to the measured shifts of 27 sites. How well it ranks similar crystals hasn't been tested.", "The values leave out spin–orbit coupling."], "values": {"sites": {"Sn": {"isomer_shift_mm_per_s": 1.37, "quadrupole_splitting_mm_per_s": 0}}}, "structure": {"cell": {"a": 5.331}, "sites": [["Nb", "6f", 0.2467, 0, 0.5], ["Sn", "1a", 0, 0, 0], ["Bi", "1b", 0.5, 0.5, 0.5]], "relaxed_in": "r²SCAN", "starting_structure": "a guess, made by putting other elements into another crystal's structure, and relaxing or resizing it with learned potentials"}, "ground_state": {"method": "r²SCAN", "program": "dft", "energy_above_hull_meV_per_atom": 0, "magnetic_order": "none"}, "notes_on_the_results": {"notes": ["By Löwdin's projections, Sn's valence shell holds 1.19 s and 3.01 p electrons. These counts move charge from anions to cations, so they compare only between sites with like neighbours, and to about 0.03 electron. In a few test crystals an s electron was worth about +3.6 mm/s of shift, and a p electron −0.4."]}, "run_times": {"this_property": ["r²SCAN single point with electric field gradients (8 atoms, 2,662 k-points): 9 s on 16 vCPUs (AMD EPYC).", "r²SCAN single point with electric field gradients (8 atoms, 1,372 k-points): 15 s on 4 vCPUs (AMD EPYC).", "r²SCAN single point (8 atoms, 686 k-points): 12 s on 4 vCPUs (AMD EPYC).", "Together these used 4.2 vCPU-minutes."]}}